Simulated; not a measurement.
{"formula": "Sc6AuAl3", "space_group": "P2_1/m", "property": "electric field gradients and quadrupole couplings", "method": {"name": "r²SCAN", "program": "dft", "known_error": "These runs use the DFT code's usual PAW data, as the ground state did."}, "notes": ["The gradients are for atoms at rest. Vzz is the tensor's principal value of largest size. A coupling is the size of eQVzz/h, for the isotope's tabulated quadrupole moment Q (Stone, IAEA, INDC(NDS)-0833, 2021). A site's number counts its element's sites in the structure's order.", "Spin–orbit coupling is left out, which can move the gradients at and beside Au. In our tests it moved some heavy elements' by next to nothing, and Bi's in Bi₂Se₃ by over half.", "The gradients are those of the magnetic state, whose order, uneven filling of the orbitals or slight distortion can give a site a gradient or an asymmetry that the structure's symmetry forbids. Where it makes a site's atoms differ, the largest is given. An NQR line leaves out the hyperfine field of that order, which would split it."], "caution": "Some of these results are doubtful; see the notes after them.", "structure": {"cell": {"a": 8.33, "b": 4.831, "c": 10.767, "beta": 108.36}, "sites": [["Sc", "2e", 0.0352, 0.25, 0.4184], ["Sc", "2e", 0.2673, 0.25, 0.002], ["Sc", "2e", 0.3565, 0.25, 0.3264], ["Sc", "2e", 0.3954, 0.25, 0.6149], ["Sc", "2e", 0.6605, 0.25, 0.1993], ["Sc", "2e", 0.843, 0.25, 0.842], ["Au", "2e", 0.5328, 0.25, 0.8735], ["Al", "2e", 0.1116, 0.25, 0.7173], ["Al", "2e", 0.7321, 0.25, 0.5365], ["Al", "2e", 0.9737, 0.25, 0.1294]], "relaxed_in": "r²SCAN", "starting_structure": "a calculated one from the Alexandria database"}, "values": {"sites": {"Sc1": {"Vzz_1e21_V_per_m2": -1.1, "asymmetry": 0.45, "isotope": "45Sc", "quadrupole_coupling_size_MHz": 5.84, "highest_NQR_line_MHz": 1.22}, "Sc2": {"Vzz_1e21_V_per_m2": -1.28, "asymmetry": 0.0, "isotope": "45Sc", "quadrupole_coupling_size_MHz": 6.83, "highest_NQR_line_MHz": 1.46}, "Sc3": {"Vzz_1e21_V_per_m2": -1.57, "asymmetry": 0.7, "isotope": "45Sc", "quadrupole_coupling_size_MHz": 8.33, "highest_NQR_line_MHz": 1.69}, "Sc4": {"Vzz_1e21_V_per_m2": -2.77, "asymmetry": 0.1, "isotope": "45Sc", "quadrupole_coupling_size_MHz": 14.7, "highest_NQR_line_MHz": 3.15}, "Sc5": {"Vzz_1e21_V_per_m2": 2.88, "asymmetry": 0.4, "isotope": "45Sc", "quadrupole_coupling_size_MHz": 15.3, "highest_NQR_line_MHz": 3.23}, "Sc6": {"Vzz_1e21_V_per_m2": -2.2, "asymmetry": 0.45, "isotope": "45Sc", "quadrupole_coupling_size_MHz": 11.7, "highest_NQR_line_MHz": 2.45}, "Au": {"Vzz_1e21_V_per_m2": -15.3, "asymmetry": 0.81, "Vzz_axis": "along b", "isotope": "197Au", "quadrupole_coupling_size_MHz": 202, "highest_NQR_line_MHz": 111}, "Al1": {"Vzz_1e21_V_per_m2": 1.43, "asymmetry": 0.67, "isotope": "27Al", "quadrupole_coupling_size_MHz": 5.08, "highest_NQR_line_MHz": 1.42}, "Al2": {"Vzz_1e21_V_per_m2": -2.03, "asymmetry": 0.22, "isotope": "27Al", "quadrupole_coupling_size_MHz": 7.18, "highest_NQR_line_MHz": 2.13}, "Al3": {"Vzz_1e21_V_per_m2": -1.51, "asymmetry": 0.27, "isotope": "27Al", "quadrupole_coupling_size_MHz": 5.37, "highest_NQR_line_MHz": 1.59}}}, "ground_state": {"method": "r²SCAN", "program": "dft", "energy_above_hull_meV_per_atom": 61, "magnetic_order": "ferromagnetic", "kind_of_order_is_decided_in_this_method": false}, "notes_on_the_results": {"notes": ["By Löwdin's projections in the DFT code, Au's d orbitals hold 9.53 electrons, and dxy + dx²−y² − (dxz + dyz)/2 − dz² is 0.00, with z along the axis of Vzz. These counts move charge from anions to cations, so they compare only between sites with like neighbours, and to about 0.03 electron. A positive imbalance makes Vzz more positive, but uneven p orbitals, which aren't counted, often outweigh it.", "The gradient at Au is less sure than the known error says. Those of linear gold(I) were 11 to 38% too small, and those of square-planar gold(III) up to 1.9 mm/s off, most of all where the measured one is near zero.", "At Sc1, Sc2, Sc3, Sc4, Sc5, Sc6, Al1, Al2 and Al3, a coarser mesh of k-points may change the gradient by up to a quarter, or by 0.04 × 10²¹ V/m² where it is small.", "Where the asymmetry is near 1, Vzz's sign and axis say little.", "The remaining notes are on the crystal's structure and ground state.", "The magnetic order is undecided, since the lowest states are too close to rank with confidence. DFT often gives a metal weak moments that the real one lacks, so this one's may not be real."]}, "run_times": {"this_property": ["r²SCAN single point with electric field gradients (20 atoms, 432 k-points, spin-polarised): 4.2 min on 16 vCPUs (Intel Xeon).", "r²SCAN single point with electric field gradients on a coarser k-mesh as a check (20 atoms, 200 k-points, spin-polarised): 2.6 min on 16 vCPUs (Intel Xeon).", "r²SCAN single point (20 atoms, 200 k-points, spin-polarised): 5.9 min on 16 vCPUs (Intel Xeon).", "Together these used 3.4 vCPU-hours."]}}